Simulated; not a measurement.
{"formula": "BN", "space_group": "F-43m", "property": "surface energy and band edges", "of": {"face": "(1 1 0)", "termination": "BN, with BN at 1.28 Å beneath it as cut"}, "method": {"name": "r²SCAN on a slab, with HSE06 for the band edges that are marked so", "program": "dft", "known_error": "In our tests on ten faces, ionisation energies were on average 0.4 eV off in HSE06 and 0.8 in r²SCAN, and up to 1.1 and 1.7 too low (MgO), and seven faces' affinities 0.3 and 0.4 eV off on average, and up to 0.9 and 1.2; the surface energy is untested."}, "notes": ["The band edges are the crystal's own, and leave out the face's states in the gap.", "The cut breaks 21.7 B–N (1.56 Å) bonds per nm², for the two new faces together.", "The slab is bare and stoichiometric. A learned potential (PET-OMat) chose its cut and starting positions, from which r²SCAN relaxed it, with its middle held. A reconstruction may have been missed.", "The remaining notes are on the crystal's structure and ground state.", "The measured crystal that matches it was made under high pressure, and may be only metastable at normal pressure.", "A real form can lie above another if it is made at high pressure or temperature. DFT can also misrank two forms, as r²SCAN puts rutile above anatase, and hcp Co above bcc.", "The gap in r²SCAN is typically 20 to 30% too narrow, by our tests."], "caution": "Some of these results are doubtful; see the notes after them.", "values": {"surface_energy_J_per_m2": 2.98, "ionisation_energy_eV": 7.23, "electron_affinity_eV": 2.23, "ionisation_energy_hse06_eV": 7.82, "electron_affinity_hse06_eV": 2.03, "gap_at_face_eV": 3.13, "filled_surface_states_above_valence_top_eV": 0.31, "empty_surface_states_below_conduction_bottom_eV": 1.57, "tensile_surface_stress_averaged_over_directions_N_per_m": 0.5, "outer_atoms_move_out_from_slab_middle_A": {"B": -0.21, "N": 0.0}}, "measured": ["Measured on BN (cubic, F-43m): electron affinity -0.3 eV."], "structure": {"cell": {"a": 3.61}, "sites": [["B", "4a", 0, 0, 0], ["N", "4c", 0.25, 0.25, 0.25]], "relaxed_in": "r²SCAN", "starting_structure": "a measured one from the Crystallography Open Database", "slab": {"atoms": 32, "thickness_A": 20.4, "surface_cell": {"a": 2.55, "b": 3.61, "gamma": 90.0}}}, "ground_state": {"method": "r²SCAN", "program": "dft", "energy_above_hull_meV_per_atom": 59, "magnetic_order": "none"}, "notes_on_the_results": {"notes": ["Those states suggest that broken B–N bonds are left dangling, and a face that rebonds can have a far lower energy and other band edges.", "Another cut of this face gives 2.99 J/m².", "The remaining notes are on the crystal's structure and ground state.", "The crystal lies 59 meV per atom above another structure of this formula, a measured one (COD 9008997) in space group P6_3/mmc, whose strongest bonds, judged by their lengths, form layers."]}, "run_times": {"this_property": ["The learned potential PET-OMat, screening and relaxations of candidate slabs, 2 runs (at most 128 atoms): 1.9 min (1 face) and 2.7 min (7 faces) on 16 vCPUs (AMD EPYC).", "r²SCAN relaxation in a fixed cell, 4 runs (cell with vacuum): from 20 s (32 atoms, 35 k-points, 4 steps) to 87 s (48 atoms, 21 k-points, 7 steps) on 16 vCPUs, summing to 3.4 min.", "r²SCAN single point, 8 runs: from 1 s (2 atoms, 912 k-points) to 34 s (32 atoms, 48 k-points, cell with vacuum) on 4 vCPUs, summing to 1.8 min.", "r²SCAN single point, 4 runs: from 15 s (2 atoms, 17,380 k-points) to 3.3 min (44 atoms, 220 k-points, cell with vacuum) on 16 vCPUs, summing to 4.6 min.", "r²SCAN single point with band energies, 2 runs (cell with vacuum): 22 s (32 atoms, 48 k-points, bands at 57 k-points) and 80 s (64 atoms, 24 k-points, bands at 38 k-points) on 16 vCPUs.", "r²SCAN single point with band energies, 2 runs (2 atoms, bands at 1 k-point): 1 s (432 k-points) and 1 s (8×8×8 k-mesh) on 4 vCPUs (AMD EPYC).", "HSE06 single point with band energies (2 atoms, 432 k-points, bands at 1 k-point): 2 s on 16 vCPUs (Intel Xeon).", "HSE06 single point, 2 runs (cell with vacuum): 27 s (24 atoms, 20 k-points) and 93 s (48 atoms, 10 k-points) on 16 vCPUs.", "Together these used 4.5 vCPU-hours.", "These runs were for 3 cuts of its faces together."]}}